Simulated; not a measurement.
{"formula": "Li2ZrTeO6", "space_group": "R3", "property": "electronic permittivity and Born charges", "method": {"name": "HSE06 perturbation theory, with the ions held, on the structure from r²SCAN", "program": "dft", "known_error": "In our tests of HSE06 on 19 crystals without moments, the electronic permittivity was typically 2% from the measured one, and at worst 35% too low."}, "notes": ["The indices and the reflectance, at normal incidence, hold well below the gap and above the vibrations, and the polarisability is by Clausius and Mossotti's relation. A single permittivity is a mean over directions, and the single index and the reflectance follow from the mean electronic permittivity. The principal indices are listed lowest first, and the birefringence is their spread.", "Tensors have x along a and y in the plane of a and b, and a Born tensor is that of the atom at its site's listed position, with a row for each direction of the field. An element's sites are numbered in the structure's order.", "The structure's stability wasn't tested in HSE06.", "The values leave out spin–orbit coupling.", "The remaining notes are on the crystal's structure and ground state.", "The gap in r²SCAN is typically 20 to 30% too narrow, by our tests."], "caution": "The crystal's structure or ground state is in some doubt; see the notes after the results.", "values": {"electronic_permittivity": 3.78, "refractive_index": 1.94, "principal_refractive_indices": [1.933, 1.933, 1.967], "birefringence": 0.035, "reflectance_below_the_gap": 0.103, "electronic_polarisability_Å3_per_formula_unit": 12.3, "electronic_permittivity_tensor": [[3.74, 0, 0], [0, 3.74, 0], [0, 0, 3.87]], "born_charges_e": [{"site": "Li1", "mean": 1.11, "tensor": [[1.12, -0.07, 0], [0.07, 1.12, 0], [0, 0, 1.07]]}, {"site": "Li2", "mean": 1.09, "tensor": [[1.13, 0.07, 0], [-0.07, 1.13, 0], [0, 0, 1.01]]}, {"site": "Zr", "mean": 5.65, "tensor": [[5.52, 1.0, 0], [-1.0, 5.52, 0], [0, 0, 5.89]]}, {"site": "Te", "mean": 5.86, "tensor": [[5.73, -0.97, 0], [0.97, 5.73, 0], [0, 0, 6.13]]}, {"site": "O1", "mean": -2.26, "tensor": [[-2.53, 0.42, -0.9], [0.45, -1.87, 0.57], [-0.94, 0.51, -2.37]]}, {"site": "O2", "mean": -2.31, "tensor": [[-1.63, 0.11, 0.09], [0.11, -2.98, -1.13], [0.22, -1.16, -2.33]]}]}, "structure": {"cell": {"a": 5.167, "c": 13.898}, "sites": [["Li", "3a", 0, 0, 0], ["Li", "3a", 0, 0, 0.5111], ["Zr", "3a", 0, 0, 0.7254], ["Te", "3a", 0, 0, 0.2211], ["O", "9b", 0.0359, 0.7083, 0.2951], ["O", "9b", 0.048, 0.3608, 0.8025]], "relaxed_in": "r²SCAN", "starting_structure": "a measured one from the Crystallography Open Database"}, "ground_state": {"method": "r²SCAN", "program": "dft", "energy_above_hull_meV_per_atom": 0, "magnetic_order": "none"}, "notes_on_the_results": {"notes": ["The remaining notes are on the crystal's structure and ground state.", "The crystal's relaxation moved far from the starting structure."]}, "run_times": {"this_property": ["HSE06 single point (10 atoms, 3×3×3 k-mesh): 6 s on 16 vCPUs (Intel Xeon).", "HSE06 DFPT permittivity and Born charges with their ground state (10 atoms, 3×3×3 k-mesh, further k-points of its own for the field's response): 18 s on 16 vCPUs (AMD EPYC).", "Together these used 6.4 vCPU-minutes."]}}